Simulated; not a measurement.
{"formula": "LiCaTlPb", "space_group": "F-43m", "property": "band gap", "method": {"name": "HSE06, without phonons or spin–orbit coupling, but for the values that name the coupling", "program": "dft", "known_error": "In our tests HSE06 closed several narrow gaps, of up to 0.3 eV, and an optical one of 0.75 eV. A zero can also be false where the real crystal has a lower symmetry."}, "caution": "The crystal's structure or ground state is in some doubt; see the notes after the results.", "structure": {"cell": {"a": 7.468}, "sites": [["Li", "4a", 0, 0, 0], ["Ca", "4b", 0.5, 0.5, 0.5], ["Tl", "4c", 0.25, 0.25, 0.25], ["Pb", "4d", 0.75, 0.75, 0.75]], "relaxed_in": "r²SCAN", "starting_structure": "a calculated one from the Alexandria database"}, "values": {"band_gap_eV": 0.0, "band_gap_with_spin_orbit_eV": 0.0}, "ground_state": {"method": "r²SCAN", "program": "dft", "energy_above_hull_meV_per_atom": 2, "band_gap_eV": 0.0, "band_gap_with_spin_orbit_eV": 0.0, "magnetic_order": "none"}, "notes_on_the_results": {"notes": ["The valence and conduction bands overlap, by at least 0.03 eV.", "When HSE06 is made self-consistent with spin–orbit coupling, any gap is still under 0.05 eV.", "The remaining notes are on the crystal's structure and ground state.", "The ground state's bands, in r²SCAN, touch or overlap only slightly, and that functional can close a real gap."]}, "run_times": {"this_property": ["HSE06 single point with band energies (4 atoms, 5×5×5 k-mesh, bands at 9 k-points): 15 s on 16 vCPUs (Intel Xeon).", "HSE06+SOC single point with band energies (4 atoms, 5×5×5 k-mesh, bands at 4 k-points): 3.1 min on 16 vCPUs (AMD EPYC).", "Together these used 53 vCPU-minutes."]}}